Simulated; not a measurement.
{"property": "capture of carriers at a defect's level", "host": "wurtzite GaN", "formula": "GaN", "space_group": "P6_3mc", "defect": "Nb on a site of Ga", "symbol": "Nb_Ga", "level": "(+2/+1)", "series": ["Capture at the levels of Nb_Ga in wurtzite GaN", "Capture at the (+2/+1) level of Nb_Ga in wurtzite GaN, alone and with a neighbouring defect", "Capture at the (+2/+1) level of defects on a site of Ga in wurtzite GaN", "Capture at the (+2/+1) level of Nb on a cation's site, in several hosts"], "method": "Every value is calculated by DFT, and not measured, in our plane-wave PAW DFT code. Each is under its method's name: the screened hybrid HSE06; DD-r²SCAN, which is r²SCAN with a share of 1/ε∞ = 0.184 of unscreened exact exchange; the middle-range hybrid HISS; or plain r²SCAN, whose gap is too narrow. The cell has 156 sites, on r²SCAN's lattice, with one mean-value k-point and smooth cutoffs centred on 480 eV (HSE06 and HISS) and 510 eV (DD-r²SCAN and r²SCAN). Each charge's start came from a search of many sites, shapes and spins in r²SCAN and HSE06. HSE06 relaxed those starts. To find two states that a downhill path joins, one charge's structure is then given the other charge and relaxed. Each method relaxed both states at those spins, and followed each along the line through the minima, with closed shells kept unpolarised. Lower electronic states were searched for at both minima's structures, and not at the other points. The points take a looser SCF tolerance than the default, which moved a test's energy by under 0.2 meV. Where the carrier leaves its orbital on the defect, the difference of the two curves is extended as a straight line. Levels have Kumagai and Oba's correction (Phys. Rev. B 89, 195205), and count from that method's own band edges. The ions beyond the cell are added, as a second vibration that a point charge displaces, to the relaxation energies, Huang–Rhys factors, light, barriers and cross-sections. Cross-sections follow Alkauskas, Yan and Van de Walle (Phys. Rev. B 90, 075202), on each method's anharmonic curves. All take HSE06's electron–phonon coupling with the bands within 26 meV of the edge, uncorrected for the cell's charge, and a point charge's Sommerfeld factor at HSE06's harmonic mean mass. That analysis is by our own code. There is no spin–orbit coupling, dispersion term, vibrational entropy or narrowing of the gap by vibrations.", "lab_check": {"result": "This kind missed most of the marks that were set before it was compared with measurements. Only its levels passed. The figures are HSE06's, mostly for Si, Ge and GaN, and no gate oxide or silicon nitride was checked.", "levels": "Passed in HSE06 and DD-r²SCAN, and missed in the other two. 55 of 57 were found, and missed by 0.13 eV on average (10% of the gap), and by up to 0.67. DD-r²SCAN's missed by 0.13, HISS's by 0.18 and r²SCAN's by 0.28. Differences within a host missed by 0.14 eV, which is 90% of their mean size, though those over 0.2 eV had the right sign in 93% of pairs. The only three in oxides (Ga₂O₃ and ZnO) were all about 0.4 eV too shallow (34 to 71% of their depth). HSE06's gaps of GaN and AlN are 8% too narrow, and the other hybrids' 5 to 16% too wide. Oxides' gaps may be further off.", "relaxation_energies": "Missed. 20 were too large by 0.17 eV on average (53% of the measured mean), as an offset and not a factor, and the other hybrids' were larger still. In GaN about 0.07 eV of that comes from how the measured ones are defined. Changes within a host were good to 28%, and those over 0.1 eV had the right sign in 96% of pairs. Ten phonon energies were 37% too low, largely as they leave out the ions beyond the cell.", "light": "Missed. All 16 energies were too low, by 0.45 eV on average (17%; DD-r²SCAN's missed by 12% and HISS's by 11%) and by up to 1.3 in ZnO, though changes over 0.2 eV within a host all had the right sign. Ten widths in GaN were within 11% on average, but their order was unreliable.", "cross_sections": "Missed badly. 30 of 44 got a value. The 16 that release under three times their relaxation energy were off by a median factor of 10, and by up to 10⁵. The other 14 were off by a median factor of about 6,000, and by up to 10¹⁰ or more, nearly all too low, as were all 7 at attractive centres.", "barriers": "Missed. The cross-sections' own had a value for only 11, which missed by 0.02 eV on average, or as much as their size. Of the 16 classical barriers on the curves, 8 were under 0.1 eV, and the rest were 0.12 to 2.3 eV. So a high barrier or a small cross-section here doesn't show that the real capture is slow."}, "known_error": "A random sample, of 69 levels of 25 defects, was repeated in HSE06 in a cell about twice as large, at one k-point. In gaps over 2 eV the levels moved by 0.3% of the gap on average, the relaxation energies by 1.5% of their mean and the barriers by 5% of theirs. In narrower gaps those were 1.3%, 7% and 27%, the last mostly in a few cases. Cross-sections typically moved under twofold, but at worst by over 10⁵ (in Ge). By the later, fuller set of those repeats, about one in nine distances between the minima, and one in seven Huang–Rhys factors, moved by 10% or more. Searching 26 crossings in all coordinates changed their barriers by about 20% of their mean, and lowered 5 by over 0.1 eV. In a small cell, VASP's HSE06 repeated 172 sums of the two relaxation energies to 0.3% of their mean in the wider gaps, and to 0.5% in the narrower. In one more it ended in another electronic state, and was 55% higher. A barrier that rests on an extended curve is rough. Searching 47 defects again, with three times the random moves, found a state that was over 0.1 eV lower at 5 of their 154 stable charges (3%), all in oxides.", "definitions": "Q is the mass-weighted distance along the straight line from the higher charge's minimum (x = 0) to the lower's (x = 1). A charge's relaxation energy is its energy at the other's structure above its own minimum. Its phonon energy is from the cell's curvature along Q about that minimum, and its Huang–Rhys factor counts the phonons in its relaxation. A barrier on the curves is the least classical energy at which the two states meet, with the carrier at its band's edge. Tunnelling or a crossing off the line can make a real activation energy far lower, and a repulsive centre's field adds to it. Marcus's is (released − λ)²/4λ, for the mean relaxation energy λ, where the two are within twofold. A capture is inverted if it releases more than the final charge's relaxation energy. Light's energies are vertical ones, between the level and that band's edge. They're given where they lie in the gap and both charges keep the carrier on the defect, and don't show that it glows. A width is at half height, for a Gaussian. It takes one vibration along the line for all those in the cell, and so is narrower than they would give wherever soft and stiff ones both take part. A cross-section is for direct capture by many phonons alone, into one final structure, and is the coefficient over √(3kT/m), with the density-of-states mass. It leaves out capture through excited or hydrogen-like states, other vibrations, Auger capture and light, so a real one can be far larger. The carrier is taken to be in its band, though many oxides trap holes by themselves. A host's atom between the sites, with an empty site beside it, has sometimes just swung aside by about 1 Å, with its bonds whole. A small v is a vacancy.", "band_gap_eV": {"HSE06": 3.21, "DD-r²SCAN": 3.69, "HISS": 4.06, "r²SCAN": 2.36}, "level_above_valence_band_eV": {"HSE06": 2.36, "DD-r²SCAN": 2.54, "HISS": 2.56, "r²SCAN": 1.91}, "distance_between_the_minima_u½Å": {"HSE06": 1.39, "DD-r²SCAN": 1.39, "HISS": 1.39, "r²SCAN": 1.39}, "longest_move_of_an_atom_Å": {"HSE06": 0.1, "DD-r²SCAN": 0.1, "HISS": 0.1, "r²SCAN": 0.1}, "part_of_each_relaxation_energy_from_ions_beyond_the_cell_eV": 0.14, "states": [{"charge": 2, "net_spin_μB": 0, "structure_in_HSE06": "One Nb lies on a 4-fold site of Ga, with 4 N at 1.94 Å.", "relaxation_energy_eV": {"HSE06": 0.67, "DD-r²SCAN": 0.69, "HISS": 0.75, "r²SCAN": 0.61}, "phonon_energy_meV": {"HSE06": 49, "DD-r²SCAN": 50, "HISS": 53, "r²SCAN": 46}, "Huang_Rhys_factor": {"HSE06": 12.0, "DD-r²SCAN": 13.0, "HISS": 13.0, "r²SCAN": 12.0}}, {"charge": 1, "net_spin_μB": 1, "structure_in_HSE06": "One Nb lies on a 4-fold site of Ga, with 4 N at 1.98 to 2.05 Å.", "relaxation_energy_eV": {"HSE06": 0.64, "DD-r²SCAN": 0.67, "HISS": 0.73, "r²SCAN": 0.57}, "phonon_energy_meV": {"HSE06": 46, "DD-r²SCAN": 47, "HISS": 50, "r²SCAN": 44}, "Huang_Rhys_factor": {"HSE06": 12.0, "DD-r²SCAN": 13.0, "HISS": 13.0, "r²SCAN": 11.0}}], "electron_capture": {"reaction": "Nb_Ga(+2) + e⁻ → Nb_Ga(+1)", "centre": "attractive", "energy_released_eV": {"HSE06": 0.85, "DD-r²SCAN": 1.15, "HISS": 1.5, "r²SCAN": 0.46}, "barrier_rests_on_an_extended_curve_in": "HSE06, DD-r²SCAN and HISS", "barrier_on_the_curves_eV": {"HSE06": 0.02, "DD-r²SCAN": 0.09, "r²SCAN": 0.01}, "Marcus's_barrier_eV": {"HSE06": 0.01, "DD-r²SCAN": 0.08, "HISS": 0.19, "r²SCAN": 0.01}, "emitted_light_eV": {"HSE06": 0.2, "DD-r²SCAN": 0.48, "HISS": 0.77}, "its_width_at_0_K_eV": {"HISS": 0.48}, "absorbed_light_that_frees_the_carrier_eV": {"HSE06": 1.52, "DD-r²SCAN": 1.84, "HISS": 2.25, "r²SCAN": 1.07}, "doubts_on_the_cross_section": "The coupling along the line is very weak, as it is where symmetry forbids it, so other vibrations, or a band just past the edge, may carry the capture. An attractive centre often captures much faster through its hydrogen-like states.", "direct_multiphonon_cross_section_at_300_K_cm²": {"HSE06": 3.6e-17, "DD-r²SCAN": 7.4e-18, "HISS": 7.1e-19, "r²SCAN": 4.1e-17}, "its_range_among_the_hybrids_in_decades": 1.7, "in_HSE06": {"coupling_eV_per_u½Å": 0.0012, "coupling_taken_at": "Nb_Ga(+1)", "Sommerfeld_factor_at_300_K": 15.0, "coefficient_at_300_K_cm³_per_s": 9.3e-10, "cross_section_cm²": {"150 K": 6.9e-17, "450 K": 2.4e-17}, "its_activation_energy_near_300_K_eV": -0.02}}, "hole_capture": {"reaction": "Nb_Ga(+1) + h⁺ → Nb_Ga(+2)", "centre": "repulsive", "energy_released_eV": {"HSE06": 2.36, "DD-r²SCAN": 2.54, "HISS": 2.56, "r²SCAN": 1.91}, "Marcus's_barrier_eV": {"HSE06": 1.1, "DD-r²SCAN": 1.27, "HISS": 1.11, "r²SCAN": 0.73}, "emitted_light_eV": {"HSE06": 1.69, "DD-r²SCAN": 1.85, "HISS": 1.8, "r²SCAN": 1.29}, "its_width_at_0_K_eV": {"HSE06": 0.46, "DD-r²SCAN": 0.47, "HISS": 0.49, "r²SCAN": 0.43}, "absorbed_light_that_frees_the_carrier_eV": {"HSE06": 3.01, "DD-r²SCAN": 3.21, "HISS": 3.29}, "doubts_on_the_cross_section": "In HSE06 the capture releases over three times its relaxation energy, where one vibration gives far too little, and other routes usually take over. The coupling is that of one of several orbitals of nearly the same energy, so the carrier's own may differ.", "direct_multiphonon_cross_section_at_300_K_cm²": {"HSE06": "under 1e-24", "DD-r²SCAN": "under 1e-24", "HISS": "under 1e-24", "r²SCAN": 1.4e-24}, "in_HSE06": {"coupling_eV_per_u½Å": 0.0035, "coupling_taken_at": "Nb_Ga(+2)", "Sommerfeld_factor_at_300_K": 0.0056}}, "agreement_between_methods": {"the_level_lies": {"in the gap's upper half": "HSE06, DD-r²SCAN, HISS and r²SCAN"}, "the_lower_barrier_on_the_curves_is": {"the electron's": "HSE06, DD-r²SCAN, HISS and r²SCAN"}, "the_electron's_capture_is": {"inverted": "HSE06, DD-r²SCAN and HISS", "not inverted": "r²SCAN"}, "the_hole's_capture_is": {"inverted": "HSE06, DD-r²SCAN, HISS and r²SCAN"}, "range_of_λ_among_the_hybrids_as_percent_of_its_mean": 12}, "atoms_in_HSE06": {"orbital_that_takes_the_carrier": "By Löwdin's projections at x = 0.5 and one k-point, which can make like atoms differ, it has 70% on Nb1 (mostly d), and 1% on the half of the atoms that is furthest from the defect.", "bonds_and_near_distances_that_change_most_Å_from_+2_to_+1": ["N4–Nb1 1.940 → 2.046", "N2–Nb1 1.939 → 2.013", "N3–Nb1 1.940 → 2.003", "Ga1–N2 2.030 → 1.971", "N3–Ga2 2.016 → 1.959", "N4–Ga3 2.030 → 1.973"], "columns": "atom | place at x = 0, in Å from the defect's middle | move to x = 1, in Å | moments at x = 0 and 1, in μB | Bader charges likewise", "nearest_atoms": ["Nb1 | 0.00 0.00 0.00 | 0.03 -0.03 -0.07 | 0.00 0.73 | 2.45 2.15", "N1 | 1.60 -0.92 -0.60 | 0.09 -0.04 0.00 | 0.00 0.01 | -1.64 -1.67", "N2 | 0.00 1.84 -0.60 | -0.03 0.06 -0.03 | 0.00 0.03 | -1.64 -1.67", "N3 | -1.60 -0.92 -0.60 | -0.07 -0.01 -0.03 | 0.00 0.03 | -1.64 -1.67", "N4 | 0.00 0.00 1.94 | 0.01 -0.01 0.04 | 0.00 0.03 | -1.63 -1.67", "Ga1 | 0.00 1.87 -2.63 | 0.00 0.02 0.03 | 0.00 0.01 | 1.69 1.69", "Ga2 | -3.25 0.02 0.05 | 0.00 -0.01 0.00 | 0.00 0.01 | 1.69 1.69", "Ga3 | 0.00 1.90 2.65 | 0.01 -0.05 -0.02 | 0.00 0.01 | 1.69 1.69"]}, "curves_in_HSE06": {"columns": "x | Q in u½Å | the cell's energy in eV above its own minimum, of Nb_Ga(+2) | of Nb_Ga(+1). Brackets mark a point that the curve leaves out, as one charge's electrons are changing their state there or before it, and a dash one that wasn't obtained.", "points": ["-2.04 | -2.84 | 2.612 | –", "-1.52 | -2.12 | 1.411 | –", "-1.02 | -1.41 | 0.610 | –", "-0.51 | -0.70 | 0.147 | (1.098)", "0.00 | 0.00 | 0.000 | 0.501", "0.25 | 0.35 | 0.034 | 0.281", "0.50 | 0.69 | 0.136 | 0.125", "0.75 | 1.04 | 0.302 | 0.031", "1.00 | 1.39 | 0.529 | 0.000", "1.53 | 2.13 | 1.207 | 0.138", "2.11 | 2.93 | 2.225 | 0.595", "2.71 | 3.77 | 3.559 | 1.394", "3.35 | 4.66 | 5.261 | 2.594"]}, "host_crystal": {"primitive_cell_Å": ["3.1839 0.0000 0.0000", "-1.5920 2.7574 0.0000", "0.0000 0.0000 5.1846"], "supercell_matrix": [[3, -1, 1], [-2, -3, 2], [1, -2, -2]], "nearest_image_Å": 12.6, "means_over_directions_in_r²SCAN": {"optical_permittivity": 5.43, "static_permittivity": 9.95, "mean_longitudinal_optical_phonon_meV": 91}, "masses_of_one_band_and_valley_in_HSE06": {"electron": {"density_of_states": 0.2, "harmonic_mean": 0.2}, "hole": {"density_of_states": 1.4, "harmonic_mean": 0.51}}}, "run_times": ["HSE06 relaxation and search for lower electronic states in our DFT code, 3 runs (156 atoms): 19 to 42 s each on one H200.", "HSE06 in our DFT code: both charges' relaxations, the points of both curves, and the searches for lower electronic states (156 atoms): 211 s on one H200.", "HSE06 relaxation of the perfect supercell, and band edges in the primitive cell, in our DFT code (156 atoms): 19 s on one H200.", "HSE06 electron–phonon couplings with the band edges in our DFT code (156 atoms): 122 s on one H200.", "DD-r²SCAN in our DFT code: both charges' relaxations, the points of both curves, and the searches for lower electronic states (156 atoms): 236 s on one H200.", "DD-r²SCAN relaxation of the perfect supercell, and band edges in the primitive cell, in our DFT code (156 atoms): 17 s on one H200.", "HISS in our DFT code: both charges' relaxations, the points of both curves, and the searches for lower electronic states (156 atoms): 245 s on one H200.", "HISS relaxation of the perfect supercell, and band edges in the primitive cell, in our DFT code (156 atoms): 28 s on one H200.", "r²SCAN in our DFT code: both charges' relaxations, the points of both curves, and the searches for lower electronic states (156 atoms): 652 s on 32 vCPUs (AMD EPYC).", "r²SCAN relaxation of the perfect supercell, and band edges in the primitive cell, in our DFT code (156 atoms): 12 s on one H200."]}